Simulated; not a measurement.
{"formula": "CaErAgTe3", "space_group": "P2_1/m", "property": "effective masses", "method": {"name": "r²SCAN+rVV10 without spin–orbit coupling or phonons, as the bare bands' conductivity masses, averaged over each edge's carriers at 300 K", "program": "Our DFT code and BoltzTraP2 26.3.1", "known_error": "We have no test with 4f electrons in the core, and in our tests against HSE06 with spin–orbit coupling, r²SCAN's mean masses were 8% off for the electrons of 12 semiconductors and 13% off for the holes of nine, which were mostly too light."}, "notes": ["A carrier's mass is the harmonic mean over directions.", "The distance to the next band is the least at one k-point, among the states within 0.1 eV of the edge.", "Spin–orbit coupling on its heavy atoms can change the masses markedly.", "Real 4f levels, which are left out, can lie within the gap, and then take the place of a band edge.", "Coordinates of k are in the reciprocal axes of the conventional cell.", "The remaining notes are on the crystal's structure and ground state.", "Er is calculated as trivalent, with its 4f electrons held in the core, so their moment and levels are left out. Its PAW file is pslibrary's, regenerated with an added f projector that was set by agreement with VASP.", "r²SCAN+rVV10 puts Cu's and Ag's filled d levels too high, so such a compound's gap is typically 0.6 to 1.1 eV too narrow, and can close.", "With spin–orbit coupling a gap in r²SCAN+rVV10 is usually too narrow, so it needn't be nearer the real one than the gap without.", "The ground state's values with spin–orbit coupling are our DFT code's without it, plus the changes that VASP finds in r²SCAN, since our DFT code can't add it with our PAW files that hold 4f electrons in the core."], "caution": "The crystal's structure or ground state is in some doubt; see the notes after the results.", "values": {"electron_mass_mₑ": 0.36, "electron_masses_by_direction_mₑ": {"at 5° from a": 0.22, "along b": 0.3, "at 5° from the normal to the ab plane": 1.6}, "electron_density_of_states_mass_mₑ": 0.46, "effective_density_of_conduction_states_at_300_K_per_cm3": 7.8e+18, "conduction_bottom_at": "zone-boundary point k = (0, 0, 0.5)", "distance_to_the_next_conduction_band_eV": 0.29, "hole_mass_mₑ": 0.43, "hole_masses_by_direction_mₑ": {"along b": 0.18, "normal to the bc plane": 1.1, "along c": 2.3}, "hole_density_of_states_mass_mₑ": 0.7, "effective_density_of_valence_states_at_300_K_per_cm3": 1.5e+19, "valence_top_at": "Γ", "distance_to_the_next_valence_band_eV": 0.1}, "structure": {"cell": {"a": 8.381, "b": 4.267, "c": 10.095, "beta": 103.67}, "sites": [["Ag", "2e", 0.0832, 0.25, 0.0836], ["Ca", "2e", 0.2119, 0.25, 0.7748], ["Er", "2e", 0.6816, 0.25, 0.6708], ["Te", "2e", 0.0721, 0.25, 0.3569], ["Te", "2e", 0.5821, 0.25, 0.3546], ["Te", "2e", 0.7186, 0.25, 0.9773]], "relaxed_in": "r²SCAN+rVV10", "starting_structure": "a calculated one from the Alexandria database"}, "ground_state": {"method": "r²SCAN+rVV10", "program": "our DFT code", "energy_above_hull_meV_per_atom": 5, "magnetic_order_without_4f_moments": "none"}, "notes_on_the_results": {"notes": ["The remaining notes are on the crystal's structure and ground state.", "The ground state's band edges weren't searched for again with spin–orbit coupling, so its gap with that may be too wide."]}, "run_times": {"this_property": ["Our DFT code, r²SCAN+rVV10 single point with band energies, 6 runs (12 atoms, 60 k-points): from 6 s (bands at 48 k-points) to 38 s (bands at 320 k-points) on 16 vCPUs, summing to 1.8 min.", "BoltzTraP2, band interpolation and Boltzmann transport (12 atoms, 5 bands, 659 irreducible k-points): 17 s on 4 vCPUs (AMD EPYC).", "Together these used 30 vCPU-minutes."]}}